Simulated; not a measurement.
{"formula": "AlTa(PO4)2(SO4)", "space_group": "Cc", "property": "Pockels effect", "method": {"name": "r²SCAN perturbation theory for χ⁽²⁾, the Raman tensors, the Born charges and the vibrations at Γ, in a clamped cell at 0 K and at low optical frequency", "program": "The DFT code, with our own scripts for combining those by Veithen, Gonze and Ghosez's formula", "known_error": "In our tests on ten bulk crystals with gaps over 1.5 eV in r²SCAN, a main entry was typically 16% from the measured one and 0.6 to 1.3 times it, but three or four times off against films of AlN and GaN, and other entries were rougher."}, "notes": ["r is in Voigt's notation, with x along a, y along b and z normal to both. Symmetry gives the entries that aren't listed, and all change sign in the inverted crystal.", "Each largest value is over all polarisations of the light and directions of the field. The field's sense, which isn't given, is the one that makes r positive, and its parts' signs follow that.", "A field E changes the refractive index n by −n³rE/2.", "The electrons' and the ions' parts are given for the six largest entries only.", "The values leave out spin–orbit coupling.", "The remaining notes are on the crystal's structure and ground state.", "In a wide-gap oxide of Ti, V, Nb, Ta, Mo or W, the gap in r²SCAN is typically 0 to 15% below the measured edge of absorption, by our tests."], "structure": {"cell": {"a": 14.701, "b": 8.468, "c": 8.758, "beta": 124.3}, "sites": [["Al", "4a", -0.003, 0.2479, -0.0013], ["Ta", "4a", 0.217, 0.2587, 0.6467], ["P", "4a", 0.0934, 0.4697, 0.8118], ["P", "4a", 0.4675, 0.4091, 0.8063], ["S", "4a", 0.254, 0.1159, 0.3194], ["O", "4a", 0.0311, 0.3689, 0.8616], ["O", "4a", 0.024, 0.424, 0.1493], ["O", "4a", 0.0717, 0.1712, 0.4741], ["O", "4a", 0.1518, 0.1801, 0.1647], ["O", "4a", 0.1682, 0.3623, 0.7792], ["O", "4a", 0.1822, 0.4319, 0.483], ["O", "4a", 0.2638, 0.1329, 0.4963], ["O", "4a", 0.258, 0.0588, 0.798], ["O", "4a", 0.346, 0.1889, 0.3283], ["O", "4a", 0.3685, 0.3284, 0.7974], ["O", "4a", 0.4696, 0.4182, 0.3427], ["O", "4a", 0.4596, 0.3739, 0.631]], "relaxed_in": "r²SCAN", "starting_structure": "a calculated one from the Materials Project"}, "values": {"largest_r_pm_per_V": 2.8, "largest_n3r_pm_per_V": 13.7, "largest_n3r_over_the_permittivity_along_the_field_pm_per_V": 1.58, "of_the_largest_r": {"light_polarised": "at θ = 84° from z and φ = 0° from x", "field": "at θ = 65° from z and φ = 0° from x", "electrons_part_pm_per_V": 1.01, "ions_part_pm_per_V": 1.79, "clamped_permittivity_along_the_field": 8.7, "vibrations_that_give_most": [{"frequency_cm-1": 328, "part_pm_per_V": 0.47, "kinetic_energy": "61% on O and 32% on Al"}, {"frequency_cm-1": 368, "part_pm_per_V": 0.4, "kinetic_energy": "54% on O and 40% on Al"}]}, "r_pm_per_V": {"r11": -2.5, "r33": 2.11, "r23": -1.73, "r13": -1.17, "r42": -1.15, "r21": 1.03, "r62": 0.75, "r51": -0.33, "r53": -0.19, "r31": -0.04}, "electrons_parts_pm_per_V": {"r11": -0.72, "r33": 1.07, "r23": -0.4, "r13": -0.65, "r42": -0.42, "r21": 0.57}, "ions_parts_pm_per_V": {"r11": -1.78, "r33": 1.03, "r23": -1.33, "r13": -0.52, "r42": -0.73, "r21": 0.46}, "refractive_indices_for_light_polarised": {"at θ = 20° from z and φ = 180° from x": 1.658, "along b": 1.683, "at θ = 70° from z and φ = 0° from x": 1.7}}, "ground_state": {"method": "r²SCAN", "program": "dft", "energy_above_hull_meV_per_atom": 25, "magnetic_order": "none"}, "notes_on_the_results": {"notes": ["The electrons' response keeps r²SCAN's own gap, which is about 4.0 eV on its k-mesh, though a mesh can miss the band edges. The cell is clamped, as above its acoustic resonances, so the part that a piezoelectric strain adds is left out.", "The product n³r is largest for about the same light and field as r.", "The ratio of n³r to the clamped permittivity along the field is largest for about the same light and field as r."]}, "run_times": {"this_property": ["r²SCAN DFPT Raman tensors and χ⁽²⁾ with their ground state (34 atoms, 2×2×2 k-mesh, 3×3×3 k-mesh for the density and further k-points of its own for the field's response): 1.8 min on 16 vCPUs (AMD EPYC).", "r²SCAN DFPT Γ-point phonons, permittivity and Born charges with their ground state (34 atoms, 3×3×3 k-mesh, further k-points of its own for the field's response): 85 s on 16 vCPUs (AMD EPYC).", "Together these used 52 vCPU-minutes."]}}